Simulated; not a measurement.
{"formula": "Ba2Cu6P3", "space_group": "P-62m", "property": "orbital make-up of the electronic states", "method": {"name": "r²SCAN, with Löwdin's projections of the states", "program": "our DFT code", "known_error": "In our tests on 61 crystals, our DFT code and VASP agreed within 0.05 eV on a centre and 1 point on a share nine times in ten, but another choice of orbitals often changes a share by 10 to 60% of itself, and typically moves a centre by 0.1 eV, or by 0.3 for an early metal's d and 0.7 for a metal's p."}, "notes": ["Our DFT code projects the states on free atoms' orbitals, made orthogonal by Löwdin's method, and our own script averages over energy, so counts and shares are approximate.", "A shell's centre is the mean energy of the middle 80% of its filled states, over all its element's atoms, and its marks are the means around their 10% and 90% points. Its count includes its share of the bonds, so a formally empty shell has one too.", "Energies are from the Fermi level, and states are counted down to −12 eV, or −17 for Ba 5p and P 3p. A shell may have gaps between its marks, so its centre is a mean and needn't be a level. Weight in a distant band can pull a mark far out, and the centre too.", "Densities of states are of both spins, and are converged to about 5%, except beside narrow peaks and in dips. Those at the Fermi level are averaged over about 0.1 eV, so beside a steep edge they take in its tail.", "The empty d shell of Ba is projected on for the shares, and not for the counts.", "The d shell of Ba is wide enough to take in part of the neighbours' states, so its weight at the Fermi level can be too high.", "These states are calculated without spin–orbit coupling, which would split Ba 5p."], "caution": "Some of these results are doubtful; see the notes after them.", "structure": {"cell": {"a": 7.847, "c": 4.127}, "sites": [["Ba", "2c", "1/3", "2/3", 0], ["Cu", "3f", 0.1895, 0, 0], ["Cu", "3g", 0.8016, 0, 0.5], ["P", "3g", 0.3316, 0, 0.5]], "relaxed_in": "r²SCAN", "starting_structure": "a calculated one from the Alexandria database"}, "values": {"filled_shells": {"Ba 5p": {"electrons_per_atom": 6.0, "centre_eV": -13.91, "lower_mark_eV": -14.2, "upper_mark_eV": -13.1}, "Cu 3d": {"electrons_per_atom": 9.8, "centre_eV": -3.15, "lower_mark_eV": -4.6, "upper_mark_eV": -2.0}, "P 3p": {"electrons_per_atom": 4.5, "centre_eV": -3.36, "lower_mark_eV": -5.7, "upper_mark_eV": -1.0}}, "states_at_the_fermi_level_per_eV_per_atom": 0.13, "mean_states_per_eV_per_atom_in_ranges_from_the_fermi_level": {"−1.5 to 0 eV": 0.45, "−0.3 to 0 eV": 0.22, "0 to 0.3 eV": 0.19, "0 to 1.5 eV": 0.31}, "shares_at_the_fermi_level_percent": {"Ba 5d": 26, "P 3p": 17, "Cu 3d": 13, "the rest": 43}, "states_at_the_fermi_level_per_eV_per_atom_of_its_element": {"Ba 5d": 0.19, "Cu 3d": 0.033, "P 3p": 0.085}}, "ground_state": {"method": "r²SCAN", "program": "our DFT code", "energy_above_hull_meV_per_atom": 28, "magnetic_order": "none"}, "notes_on_the_results": {"notes": ["Within 1.5 eV of the Fermi level the density of states, per eV and atom and averaged over about 0.1 eV, is highest (1.19) at −1.35 eV. Within 1.5 eV of the Fermi level it is lowest (0.13) at the Fermi level.", "The rest of the states lies in shells that aren't named, such as most elements' outer s, or in no orbital, as between the atoms. At the Fermi level it is so large that the named shells are a poor description. Most metals' empty p shells aren't projected on, so their neighbours' counts and shares take in part of that weight."]}, "run_times": {"this_property": ["Our DFT code, r²SCAN single point with density of states, 2 runs (11 atoms, 324 k-points, 1,600-point k-mesh for the density of states): 36 to 37 s each on 16 vCPUs (AMD EPYC).", "Of these, the runs added for the analysis of the shells (methods run: r²SCAN) used 9.9 vCPU-minutes.", "Of these, the runs added for the analysis of the Fermi level (methods run: r²SCAN) used 9.6 vCPU-minutes.", "A calculation may also rest on runs that weren't added for it."]}}